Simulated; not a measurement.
{"formula": "Mg2Cr3O8", "space_group": "P-1", "property": "magnetic ground state among collinear orders", "method": {"name": "r²SCAN+U (U = 1 eV on Cr)", "program": "dft", "known_error": "On oxides and halides with a U in our tests, it told rightly whether a magnet has a net moment or is an antiferromagnet in 158 of 184, missed measured ordered moments by 0.3 μB on average, and gave an order to 10 of 11 that really have none. Its competing phases and elements may have used any of our builds. Put on one zero, their energies agreed within 0.13 meV per atom in nine of ten, but about one magnetic run in fifty ended in another state."}, "notes": ["The moments are spins alone, and a site's is that within a sphere whose radius is about 0.4 of its atom's shortest bond.", "A label such as Cr1 counts that element's sites, in the structure's order.", "With a U, an order of the d orbitals can distort a crystal far more than it really does."], "caution": "Some of these results are doubtful; see the notes after them.", "values": {"magnetic_order": "ferromagnetic", "kind_of_order_is_decided_in_this_method": false, "net_moment_μB_per_formula_unit": 6.0, "magnetisation_T": 0.52, "site_moments_μB": {"Cr1": 1.82, "Cr2": 1.66, "O3": 0.03, "O4": -0.08, "O2": -0.04, "O1": -0.12}, "list_of_orders": [{"order": "parallel spins", "energy_meV_per_magnetic_atom": 0}, {"order": "spins opposed in none of the Cr2–Cr2 pairs at 2.77 Å, none of the Cr1–Cr2 pairs at 2.88 Å and all at 4.65 Å", "energy_meV_per_magnetic_atom": 2.3}, {"order": "spins opposed in none of the Cr2–Cr2 pairs at 2.77 Å, all of the Cr1–Cr2 pairs at 2.88 Å and none at 4.65 Å", "energy_meV_per_magnetic_atom": 11.1}, {"order": "spins opposed in all of the Cr2–Cr2 pairs at 2.77 Å, none of the Cr1–Cr2 pairs at 2.88 Å and none at 4.65 Å", "energy_meV_per_magnetic_atom": 12.2}]}, "structure": {"cell": {"a": 4.902, "b": 5.647, "c": 5.796, "alpha": 111.83, "beta": 91.23, "gamma": 113.61}, "sites": [["Mg", "2i", 0.1871, 0.4284, 0.6692], ["Cr", "1a", 0, 0, 0], ["Cr", "2i", 0.4986, 0.978, 0.2538], ["O", "2i", 0.076, 0.7985, 0.1584], ["O", "2i", 0.0869, 0.7681, 0.6884], ["O", "2i", 0.4409, 0.2204, 0.0841], ["O", "2i", 0.4586, 0.2205, 0.5828]], "relaxed_in": "r²SCAN+U (U = 1 eV on Cr)", "starting_structure": "a calculated one from the Alexandria database"}, "ground_state": {"method": "r²SCAN+U", "program": "dft", "energy_above_hull_meV_per_atom": 88}, "notes_on_the_results": {"notes": ["By their coarse meshes of k-points, the list's energies can be several meV off.", "The crystal's relaxation began in space group C2/m with 13 atoms in the primitive cell, and didn't keep that symmetry.", "Another structure of this formula, one from the Materials Project in space group P6_3mc, lies 16 meV per atom below the crystal.", "The magnetic order is undecided, since the lowest states are too close to rank with confidence. One of them has opposed spins and no net moment, and the values are for another.", "This is the lowest state found from 24 collinear starts. The list's distances and energies, per Cr, are from rougher runs with fewer k-points, on the structure relaxed from parallel spins. With the two compared states relaxed and with the full k-points, the best other state (spins opposed in all of the Cr2–Cr2 pairs at 2.77 Å, none of Cr1–Cr2 at 2.88 Å and none at 4.65 Å) lies 0.7 meV per Cr higher. The gap depends on the order: in r²SCAN+U and on the same k-points, another state, with opposed spins and no net moment, has a gap that is 0.19 eV wider. The list leaves out further states, from +11.5 up.", "The best other state, which lay at +12.2 meV per Cr in the rougher runs, has relaxed into a structure that differs from the ground state's by a strain of up to 2.9% and shifts of up to 0.11 Å. A start with parallel spins that is relaxed from there reaches no clearly lower form.", "The electrons with a U may settle in several states, and this is the lowest that a search found in this cell. The orbitals with a U have less symmetry than the starting structure, and the atoms were free to follow.", "In our tests on oxides of tetravalent or pentavalent Cr, so narrow a gap in r²SCAN with a U was typically a quarter of HSE06's. So it may be several times too narrow, though the only one that we could set against measurement was too wide."]}}